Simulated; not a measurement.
{"formula": "SrYAgTe3", "space_group": "P2_1/m", "property": "band gap", "method": {"name": "HSE06, without phonons or spin–orbit coupling, but for the values that name the coupling", "program": "dft", "known_error": "In our tests on 80 compounds of Cu or Ag, HSE06 missed the measured gap by 0.35 eV on average, and was usually too narrow."}, "notes": ["The change that spin–orbit coupling makes to the gap is from HSE06 made self-consistent with it.", "Coordinates of k are in the reciprocal axes of the conventional cell."], "caution": "The crystal's structure or ground state is in some doubt; see the notes after the results.", "values": {"band_gap_eV": 1.23, "gap_type": "indirect", "valence_top_at": "Γ", "conduction_bottom_at": "zone-boundary point k = (0, 0, 0.5)", "least_direct_gap_eV": 1.29, "least_direct_gap_at": "Γ", "band_gap_with_spin_orbit_eV": 1.04, "least_direct_gap_with_spin_orbit_eV": 1.11}, "structure": {"cell": {"a": 8.887, "b": 4.399, "c": 9.931, "beta": 104.14}, "sites": [["Ag", "2e", 0.0811, 0.25, 0.082], ["Sr", "2e", 0.1962, 0.25, 0.751], ["Y", "2e", 0.6774, 0.25, 0.6661], ["Te", "2e", 0.0929, 0.25, 0.3694], ["Te", "2e", 0.5668, 0.25, 0.3434], ["Te", "2e", 0.7408, 0.25, 0.9816]], "relaxed_in": "r²SCAN+rVV10", "starting_structure": "a calculated one from the Open Quantum Materials Database"}, "ground_state": {"method": "r²SCAN+rVV10", "program": "dft", "energy_above_hull_meV_per_atom": 0, "band_gap_eV": 0.87, "band_gap_with_spin_orbit_eV": 0.71, "magnetic_order": "none"}, "notes_on_the_results": {"notes": ["The remaining notes are on the crystal's structure and ground state.", "The crystal's relaxation moved far from the starting structure."]}, "run_times": {"this_property": ["HSE06 single point with band energies (12 atoms, 48 k-points, bands at 2 k-points): 29 s on 32 vCPUs (Intel Xeon).", "HSE06 single point with band energies (12 atoms, 12 k-points, bands at 1 k-point): 8 s on 16 vCPUs (AMD EPYC).", "HSE06 single point (12 atoms, 48 k-points): 42 s on 32 vCPUs (Intel Xeon).", "HSE06+SOC single point with band energies (12 atoms, 12 k-points, bands at 1 k-point): 38 s on 32 vCPUs (AMD EPYC).", "Together these used 60 vCPU-minutes."]}}